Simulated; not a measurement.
{"formula": "Cr5MnSi2", "space_group": "P-4m2", "property": "orbital make-up of the electronic states", "method": {"name": "r²SCAN, with Löwdin's projections of the states", "program": "our DFT code", "known_error": "In our tests on 61 crystals, our DFT code and VASP agreed within 0.05 eV on a centre and 1 point on a share nine times in ten, but another choice of orbitals often changes a share by 10 to 60% of itself, and typically moves a centre by 0.1 eV, or by 0.3 for an early metal's d and 0.7 for a metal's p."}, "notes": ["Our DFT code projects the states on free atoms' orbitals, made orthogonal by Löwdin's method, and our own script averages over energy, so counts and shares are approximate.", "A shell's centre is the mean energy of the middle 80% of its filled states, over all its element's atoms, and its marks are the means around their 10% and 90% points. Its count includes its share of the bonds, so a formally empty shell has one too.", "Energies are from the Fermi level, and states are counted down to −12 eV, or −17 for Cr 3d and Si 3p. A shell may have gaps between its marks, so its centre is a mean and needn't be a level. Weight in a distant band can pull a mark far out, and the centre too.", "Densities of states are of both spins, and are converged to about 5%, except beside narrow peaks and in dips. Those at the Fermi level are averaged over about 0.1 eV, so beside a steep edge they take in its tail.", "The rest of the states lies in shells that aren't named, such as most elements' outer s, or in no orbital, as between the atoms. Most metals' empty p shells aren't projected on, so their neighbours' counts and shares take in part of that weight.", "The remaining notes are on the crystal's structure and ground state.", "r²SCAN puts the magnetic metals Cr, Fe and Co too low in energy beside many of their compounds, so one that has been made can seem unstable, most of all where that element is among its competing phases.", "r²SCAN can give a metal moments that are too large, or that the real one lacks, and can choose the wrong order."], "caution": "The crystal's structure or ground state is in some doubt; see the notes after the results.", "structure": {"cell": {"a": 4.516, "c": 4.537}, "sites": [["Cr", "1a", 0, 0, 0], ["Cr", "4k", 0.2489, 0.5, 0.2476], ["Mn", "1d", 0, 0, 0.5], ["Si", "2g", 0, 0.5, 0.7473]], "relaxed_in": "r²SCAN", "starting_structure": "a guess, made by putting other elements into another crystal's structure, and relaxing or resizing it with learned potentials"}, "values": {"filled_shells": {"Cr 3d": {"electrons_per_atom": 5.3, "centre_eV": -2.51, "lower_mark_eV": -5.0, "upper_mark_eV": -0.7}, "Mn 3d": {"electrons_per_atom": 5.9, "centre_eV": -2.75, "lower_mark_eV": -4.8, "upper_mark_eV": -0.8}, "Si 3p": {"electrons_per_atom": 3.0, "centre_eV": -4.5, "lower_mark_eV": -6.4, "upper_mark_eV": -1.9}}, "states_at_the_fermi_level_per_eV_per_atom": 0.64, "mean_states_per_eV_per_atom_in_ranges_from_the_fermi_level": {"−1.5 to 0 eV": 0.77, "−0.3 to 0 eV": 0.63, "0 to 0.3 eV": 0.68, "0 to 1.5 eV": 1.06}, "shares_at_the_fermi_level_percent": {"Cr 3d": 73, "Mn 3d": 16, "Si 3p": 4, "the rest": 7}, "states_at_the_fermi_level_per_eV_per_atom_of_its_element": {"Cr 3d": 0.74, "Mn 3d": 0.82, "Si 3p": 0.11}}, "ground_state": {"method": "r²SCAN", "program": "our DFT code", "energy_above_hull_meV_per_atom": 41, "magnetic_order": "ferrimagnetic"}, "notes_on_the_results": {"notes": ["Within 1.5 eV of the Fermi level the density of states, per eV and atom and averaged over about 0.1 eV, is highest (1.64) at the upper end of that range. Within 1.5 eV of the Fermi level it is lowest (0.51) at −0.70 eV.", "The remaining notes are on the crystal's structure and ground state.", "In its magnetic order, a distortion strains the crystal by up to 0.2% and shifts atoms by up to 0.02 Å, which is averaged out in the structure that is given."]}, "run_times": {"this_property": ["Our DFT code, r²SCAN single point with density of states (8 atoms, 8×8×8 k-mesh, 15×15×15 k-mesh for the density of states, spin-polarised): 2.2 min on 16 vCPUs (AMD EPYC)."]}}